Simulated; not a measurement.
{"property": "how strain changes a hop's barrier", "host": "silicon", "formula": "Si", "defect": "N on a site of Si paired with a vacancy of Si", "symbol": "N_Si–v_Si", "method": "Plane-wave PAW DFT, in a supercell of 256 sites with one k-point away from Γ, Gaussian smearing of 0.01 eV and no symmetry, at 0 K and without vibrations, dispersion or spin–orbit coupling. The starts are the lowest form and the highest saddle of the lowest path for long-range travel that a search with elastic bands had found in r²SCAN, without strain and with an older build. That path keeps the vacancy within 4.6 Å of the guest. r²SCAN relaxed the atoms to 0.005 eV/Å without strain, and to 0.01 at each strain of the series. The saddle, to twice those forces, came from a minimum-mode search that tested its curvature and order once but not its ends, and was mostly followed by relaxations across that mode and our own Newton steps along it. HSE06 and PBEsol each moved the atoms again, without strain. Each method has its own lattice and elastic constants, and its cutoff's middle is 570 eV in r²SCAN, 510 eV in HSE06 and 510 eV in PBEsol. Each relaxed cell was searched for lower electronic states, with an open shell's net spin held. A strained one starts from the unstrained structure and magnetic order, so another form may come lower under strain. Dipoles come from the stress less the perfect supercell's, averaged over the defect's own symmetry. Charged formation energies have Kumagai and Oba's correction, with r²SCAN's static permittivity and its slope in the strain. Their dipoles take the band edge's own slope, in place of the program's estimated offset. A barrier is a plain difference of energies.", "known_error": "This kind missed its check against measurements. The main methods missed five measured migration volumes, all small, by 93% of their mean size on average. Only one was in a host with a gap, germanium, where r²SCAN has the right sign but over twice the size. No saddle's anisotropy was checked. A migration volume can depend on the supercell's size, mostly in oxides and Ge. In r²SCAN a larger supercell changed 13 of 77 migration volumes by over 10% and 0.5 Å³, with a median of 19% among those. Ten of them were among the 32 in oxides, and two among the five in Ge.", "definitions": "Strain and stress are positive in tension. The conventional cell's a lies along x and its b in the plane of x and y, and tensors are listed as xx, yy, zz, yz, xz and xy. The elastic dipole is minus the formation energy's slope in the strain, with the atoms' chemical potentials fixed. The relaxation volume is that energy's slope in the pressure, where 1 Å³ is 6.24 meV/GPa. It's the crystal's change of volume at a fixed number of sites. An atom's listed neighbours are only its nearest, and may leave out bonds that are over about a tenth longer. So these volumes and the series leave out the new site that a vacancy's atom may take elsewhere, which its formation volume and enthalpy would include. A charged defect's values depend on where its electrons go, and have the Fermi level tied to the valence band's top unless they name the conduction band. Where a strain splits either edge, dipoles and slopes take its mean. The barrier is the saddle's energy over the lowest form's, which needn't lie beside it, and leaves out the defect's formation. The migration dipole is the saddle's less the mean over the lowest form's orientations, and a positive migration volume means that pressure raises the barrier. Under biaxial strain the crystal is a film on the named plane with a free face, and under uniaxial stress a bar along the named direction with free sides, both by linear elasticity. Slopes are for the printed orientation under each equivalent plane or direction. The series takes at each sign the one that lowers the energy most, as if the defect could turn, and does so for the form and the saddle separately, so it gives the easiest copy of this hop, which needn't be enough for long-range travel. The barrier's slopes hold only while a strain splits the lowest form's orientations by less than kT.", "notes": ["This charge needn't be the stable one at a given Fermi level.", "At a biaxial strain of -2% in r²SCAN, the saddle may have changed its form, as an atom moved 0.36 Å."], "host_crystal": {"space_group": "Fd-3m", "a_b_c_Å": {"r²SCAN": [5.444, 5.444, 5.444], "HSE06": [5.439, 5.439, 5.439], "PBEsol": [5.432, 5.432, 5.432]}, "volume_per_atom_Å3": {"r²SCAN": 20.17, "HSE06": 20.11, "PBEsol": 20.04}, "bulk_modulus_GPa": {"r²SCAN": 97, "HSE06": 98, "PBEsol": 94}, "elastic_constants_in_r²SCAN_GPa": {"C11": 168, "C12": 61, "C44": 81}, "band_gap_eV": {"r²SCAN": 0.77, "HSE06": 1.14, "PBEsol": 0.47}, "gap_under_pressure_meV_per_GPa": {"r²SCAN": -17.7, "HSE06": -17.8, "PBEsol": -18.8}}, "lowest_form": {"charge": -1, "net_spin_μB": 2, "structure_in_r²SCAN": {"point_group_within_0.04_Å": "3m", "in_words": "One N has 3 Si at 1.84 Å, and lies 0.56 Å from a site of Si, which in the perfect crystal has 4 neighbours at a mean 2.36 Å. A site of Si, which in the perfect crystal has 4 neighbours at a mean 2.36 Å, is empty, with 3 Si at 2.13 Å and 1 N at 2.92 Å from its middle. The host's other largest moves are Si by 0.40 Å, Si by 0.40 Å and Si by 0.40 Å. The largest moments, in μB, are 0.34 on Si, 0.34 on Si and 0.34 on Si.", "nearest_atoms_Å": ["N 0.84 0.84 0.84", "Si 1.73 -0.50 1.73", "Si -0.50 1.73 1.73", "Si 1.73 1.73 -0.50", "Si -2.11 0.32 -2.11", "Si 0.32 -2.11 -2.11", "Si -2.11 -2.11 0.32"]}, "Bader_charges_and_volumes_in_r²SCAN": "N -2.28 e and 19.9 Å³", "elastic_dipole_eV": {"r²SCAN": [-19.3, -19.3, -19.3, 6.7, 6.7, 6.7], "HSE06": [-19.9, -19.9, -19.9, 6.9, 6.9, 6.9], "PBEsol": [-21.5, -21.5, -21.5, 6.9, 6.9, 6.9]}, "relaxation_volume_Å3": {"r²SCAN": -32.0, "HSE06": -32.5, "PBEsol": -36.8}, "relaxation_volume_with_the_Fermi_level_at_the_conduction_band_Å3": {"r²SCAN": -29.2, "HSE06": -29.7, "PBEsol": -33.7}}, "saddle": {"charge": -1, "net_spin_μB": 2, "structure_in_r²SCAN": {"point_group_within_0.04_Å": "1", "in_words": "One N lies between the sites, with 2 Si at 1.67 to 1.69 Å. One Si has 1 N at 1.67 Å and 1 Si at 2.40 Å, and lies 0.93 Å from a site of Si, which in the perfect crystal has 4 neighbours at a mean 2.36 Å. A site of Si, which in the perfect crystal has 4 neighbours at a mean 2.36 Å, is empty, with 1 Si at 1.70 Å and 2 Si at 2.09 to 2.16 Å from its middle. A site of Si, which in the perfect crystal has 4 neighbours at a mean 2.36 Å, is empty, with 2 Si at 2.01 to 2.02 Å and 1 Si at 2.45 Å from its middle. The host's other largest moves are Si by 0.42 Å, Si by 0.41 Å, Si by 0.38 Å and Si by 0.31 Å. The largest moments, in μB, are 0.48 on Si, 0.17 on Si and 0.13 on N.", "nearest_atoms_Å": ["Si 1.25 0.65 0.36", "N 0.32 1.04 -0.96", "Si -0.24 2.42 -1.76", "Si -0.41 -2.86 -1.45", "Si -2.56 -2.86 0.68", "Si 1.29 -1.25 2.08", "Si -1.26 1.15 2.26", "Si 2.59 2.48 1.14", "Si -2.87 -0.13 -1.82", "Si 1.05 -1.49 -2.87"]}, "elastic_dipole_eV": {"r²SCAN": [-13.6, -12.5, -16.8, 5.5, 15.2, -2.4], "HSE06": [-15.2, -12.8, -18.5, 5.8, 16.4, -2.5], "PBEsol": [-19.5, -17.0, -21.3, 5.0, 15.1, -0.8]}, "relaxation_volume_Å3": {"r²SCAN": -23.7, "HSE06": -25.3, "PBEsol": -32.9}, "relaxation_volume_with_the_Fermi_level_at_the_conduction_band_Å3": {"r²SCAN": -20.9, "HSE06": -22.5, "PBEsol": -29.9}}, "hop": {"largest_moves_between_its_ends": "N by (-1.2, 0.4, 1.2) Å", "barrier_eV": {"r²SCAN": 2.82, "HSE06": 3.03, "PBEsol": 2.54}, "migration_dipole_eV": {"r²SCAN": [5.7, 6.8, 2.5, 5.5, 15.2, -2.4], "HSE06": [4.7, 7.1, 1.4, 5.8, 16.4, -2.5], "PBEsol": [2.0, 4.5, 0.2, 5.0, 15.1, -0.8]}, "migration_volume_Å3": {"r²SCAN": 8.3, "HSE06": 7.2, "PBEsol": 3.8}, "slopes_of_the_barrier": {"meV_per_%_of_biaxial_strain": {"(0 0 1)": {"r²SCAN": -106, "HSE06": -108, "PBEsol": -63}, "(0 1 0)": {"r²SCAN": -32, "HSE06": -8, "PBEsol": 14}, "(1 0 0)": {"r²SCAN": -52, "HSE06": -50, "PBEsol": -31}}, "meV_per_%_of_strain_under_uniaxial_stress": {"[1 1 0]": {"r²SCAN": -24, "HSE06": -24, "PBEsol": -21}, "[1 -1 0]": {"r²SCAN": -75, "HSE06": -78, "PBEsol": -37}, "[1 0 -1]": {"r²SCAN": 147, "HSE06": 171, "PBEsol": 168}, "[0 1 1]": {"r²SCAN": -83, "HSE06": -85, "PBEsol": -68}, "[1 0 1]": {"r²SCAN": -177, "HSE06": -178, "PBEsol": -155}, "[0 1 -1]": {"r²SCAN": 35, "HSE06": 39, "PBEsol": 39}}}, "classical_rates_with_an_assumed_prefactor_of_1e13_per_s": {"at_400_°C": {"log10_of_hops_per_s": {"r²SCAN": -8.1, "HSE06": -9.7, "PBEsol": -6.0}, "factor_at_1_GPa_of_pressure": {"r²SCAN": 0.41, "HSE06": 0.46, "PBEsol": 0.67}, "range_of_the_methods_in_decades": 3.7}, "at_1000_°C": {"log10_of_hops_per_s": {"r²SCAN": 1.8, "HSE06": 1.0, "PBEsol": 3.0}, "factor_at_1_GPa_of_pressure": {"r²SCAN": 0.62, "HSE06": 0.66, "PBEsol": 0.81}, "range_of_the_methods_in_decades": 2.0}}}, "agreement_of_the_methods": "Each of the defect's volumes and slopes has 3 methods. Of the 14 that aren't close to zero, they differ on the sign of 1 (the biaxial slope for the barrier on (0 1 0)), and their range is a median 24% of the largest size.", "series_in_r²SCAN": {"hydrostatic_pressure": {"volume_change_%": [-1.5, 0.0, 1.5], "pressure_GPa": [1.5, 0.0, -1.4], "lowest_form": {"mean_distance_from_N_to_its_3_nearest_Si_Å": [1.829, 1.836, 1.842], "mean_distance_from_an_empty_site_of_Si_to_its_neighbours_Å": [2.279, 2.329, 2.376]}, "saddle": {"mean_distance_from_N_to_its_2_nearest_Si_Å": [1.677, 1.678, 1.68], "mean_distance_from_an_empty_site_of_Si_to_its_neighbours_less_any_that_has_left_its_site_Å": [2.026, 2.072, 2.117]}, "barrier_eV": [2.891, 2.822, 2.741]}, "biaxial_strain_on_(0 0 1)_unless_another_is_named": {"strain_%": [-2.0, -1.0, 0.0, 1.0, 2.0], "stress_GPa": [-3.91, -1.9, 0.0, 1.78, 3.46], "volume_change_per_unit_strain": 1.27, "lowest_form": {"mean_distance_from_N_to_its_3_nearest_Si_Å": [1.824, 1.83, 1.836, 1.841, 1.847], "mean_distance_from_an_empty_site_of_Si_to_its_neighbours_Å": [2.25, 2.288, 2.329, 2.37, 2.411]}, "saddle": {"plane": ["(0 1 0)", "(0 1 0)", null, "(0 0 1)", "(0 0 1)"], "mean_distance_from_N_to_its_2_nearest_Si_Å": [1.679, 1.677, 1.678, 1.678, 1.679], "mean_distance_from_an_empty_site_of_Si_to_its_neighbours_less_any_that_has_left_its_site_Å": [1.986, 2.024, 2.072, 2.105, 2.138]}, "barrier_eV": [2.779, 2.826, 2.822, 2.709, 2.59]}, "uniaxial_stress_along_[1 1 0]_unless_another_is_named": {"strain_%": [-1.0, 0.0, 1.0], "stress_GPa": [-1.76, 0.0, 1.69], "volume_change_per_unit_strain": 0.59, "lowest_form": {"direction": ["[1 -1 0]", null, "[1 1 0]"], "mean_distance_from_N_to_its_3_nearest_Si_Å": [1.832, 1.836, 1.837], "mean_distance_from_an_empty_site_of_Si_to_its_neighbours_Å": [2.308, 2.329, 2.345]}, "saddle": {"direction": ["[1 0 -1]", null, "[1 0 1]"], "mean_distance_from_N_to_its_2_nearest_Si_Å": [1.677, 1.678, 1.678], "mean_distance_from_an_empty_site_of_Si_to_its_neighbours_less_any_that_has_left_its_site_Å": [2.042, 2.072, 2.084]}, "barrier_eV": [2.723, 2.822, 2.716]}}, "run_times": ["r²SCAN relaxation and search for lower states of the perfect supercell, in the DFT code (256 atoms): 229 s on 16 vCPUs (AMD EPYC).", "r²SCAN relaxation and search for lower states, in the DFT code (255 atoms): 832 s on 16 vCPUs (AMD EPYC).", "r²SCAN relaxations and searches for lower states under strain of the perfect supercell, in the DFT code, 7 runs (256 atoms): 250 to 488 s each on 16 vCPUs (AMD EPYC).", "r²SCAN relaxations and searches for lower states under strain, in the DFT code (255 atoms): 2,734 s on 16 vCPUs (AMD EPYC).", "r²SCAN saddle search and search for lower states, in the DFT code (255 atoms): 4,252 s on 16 vCPUs (AMD EPYC).", "r²SCAN saddle searches and searches for lower states under strain, in the DFT code (255 atoms): 18,027 s on 16 vCPUs (AMD EPYC).", "HSE06 relaxation and search for lower states of the perfect supercell, in the DFT code (256 atoms): 48 s on one H200.", "HSE06 relaxation and search for lower states, in the DFT code (255 atoms): 59 s on one H200.", "HSE06 saddle search and search for lower states, in the DFT code (255 atoms): 562 s on one H200.", "PBEsol relaxation and search for lower states of the perfect supercell, in the DFT code (256 atoms): 74 s on 16 vCPUs (AMD EPYC).", "PBEsol relaxation and search for lower states, in the DFT code (255 atoms): 424 s on 16 vCPUs (AMD EPYC).", "PBEsol saddle search and search for lower states, in the DFT code (255 atoms): 2,033 s on 16 vCPUs (AMD EPYC)."]}